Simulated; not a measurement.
{"formula": "Co3Mn3S8", "space_group": "R-3m", "property": "orbital make-up of the electronic states", "method": {"name": "r²SCAN, with Löwdin's projections of the states", "program": "our DFT code", "known_error": "In our tests on 61 crystals, our DFT code and VASP agreed within 0.05 eV on a centre and 1 point on a share nine times in ten, but another choice of orbitals often changes a share by 10 to 60% of itself, and typically moves a centre by 0.1 eV, or by 0.3 for an early metal's d and 0.7 for a metal's p."}, "notes": ["Our DFT code projects the states on free atoms' orbitals, made orthogonal by Löwdin's method, and our own script averages over energy, so counts and shares are approximate.", "A shell's centre is the mean energy of the middle 80% of its filled states, over all its element's atoms, and its marks are the means around their 10% and 90% points. Its count includes its share of the bonds, so a formally empty shell has one too.", "Energies are from the Fermi level, and states are counted down to −12 eV, or −17 for S 3p. A shell may have gaps between its marks, so its centre is a mean and needn't be a level. Weight in a distant band can pull a mark far out, and the centre too.", "Densities of states are of both spins, and are converged to about 5%, except beside narrow peaks and in dips. Those at the Fermi level are averaged over about 0.1 eV, so beside a steep edge they take in its tail.", "The rest of the states lies in shells that aren't named, such as most elements' outer s, or in no orbital, as between the atoms. Most metals' empty p shells aren't projected on, so their neighbours' counts and shares take in part of that weight.", "The remaining notes are on the crystal's structure and ground state.", "Without a U, r²SCAN can turn an insulating sulfide or selenide with moments into a metal, as r²SCAN did GaV₄S₈ in our tests, though most such metals had no gap in HSE06 either.", "r²SCAN can give a metal moments that are too large, or that the real one lacks, and can choose the wrong order."], "caution": "The crystal's structure or ground state is in some doubt; see the notes after the results.", "values": {"filled_shells": {"Co 3d": {"electrons_per_atom": 7.6, "centre_eV": -2.47, "lower_mark_eV": -4.9, "upper_mark_eV": -1.4}, "Mn 3d": {"electrons_per_atom": 5.3, "centre_eV": -3.64, "lower_mark_eV": -5.5, "upper_mark_eV": -1.7}, "S 3p": {"electrons_per_atom": 4.7, "centre_eV": -4.38, "lower_mark_eV": -6.6, "upper_mark_eV": -1.7}}, "states_at_the_fermi_level_per_eV_per_atom": 0.3, "mean_states_per_eV_per_atom_in_ranges_from_the_fermi_level": {"−1.5 to 0 eV": 0.37, "−0.3 to 0 eV": 0.14, "0 to 0.3 eV": 0.43, "0 to 1.5 eV": 0.69}, "shares_at_the_fermi_level_percent": {"S 3p": 42, "Mn 3d": 29, "Co 3d": 22, "the rest": 7}, "states_at_the_fermi_level_per_eV_per_atom_of_its_element": {"Co 3d": 0.31, "Mn 3d": 0.39, "S 3p": 0.22}}, "structure": {"cell": {"a": 6.891, "c": 17.009}, "sites": [["Co", "9d", 0.5, 0, 0.5], ["Mn", "3a", 0, 0, 0], ["Mn", "6c", 0, 0, 0.3745], ["S", "6c", 0, 0, 0.2345], ["S", "18h", 0.152, 0.848, 0.0931]], "relaxed_in": "r²SCAN", "starting_structure": "a calculated one from the Alexandria database"}, "ground_state": {"method": "r²SCAN", "program": "our DFT code", "energy_above_hull_meV_per_atom": 46, "magnetic_order": "ferrimagnetic", "kind_of_order_is_decided_in_this_method": false}, "notes_on_the_results": {"notes": ["Within 1.5 eV of the Fermi level the density of states, per eV and atom and averaged over about 0.1 eV, is highest (1.09) at −1.10 eV. Within 1.5 eV of the Fermi level it is lowest (0.009) at −0.80 eV.", "The remaining notes are on the crystal's structure and ground state.", "The magnetic order is undecided, since most of the net moment is that of Mn spins, alone or in chains or layers, on which the other spins' couplings largely cancel, and no order was obtained that differs only in that these alternate.", "The Mn ions lie on a symmetry axis and, by a rough count from the net moment, may have their d level partly filled, and no run started from a Jahn–Teller distortion that alternates from ion to ion. So r²SCAN could have missed a gap that needs such a distortion, or an order of the orbitals or charges.", "In its magnetic order, a distortion shifts atoms by up to 0.02 Å, which is averaged out in the structure that is given."]}, "run_times": {"this_property": ["Our DFT code, r²SCAN single point with density of states (14 atoms, 7×7×7 k-mesh, 12×12×12 k-mesh for the density of states, spin-polarised): 88 s on 16 vCPUs (AMD EPYC)."]}}